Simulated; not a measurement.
{"formula": "Na2SeO3", "space_group": "P2_1/c", "property": "barrier to an ion's migration", "of": {"ion": "Na", "charge": 1, "mechanism": "vacancy", "path": "the easiest that leads in all three directions"}, "method": {"name": "r²SCAN in a supercell, on paths from nudged elastic bands in the learned potential PET-MAD", "program": "The DFT code, with UPET 0.3.1 and ASE 3.30 for the paths", "known_error": "For vacancies of singly charged cations in eleven crystals in our tests, plain r²SCAN missed measured barriers by 0.1 eV on average, and at worst by 0.3 eV."}, "notes": ["The barrier is the least energy, above the lowest form of one isolated vacancy, at which the hops that were found join into one network in three directions. The energy to make the vacancy, its binding to other defects, and zero-point motion are left out.", "The supercell has 48 atoms and repeats every 8.3 Å, with the crystal's lattice held. The vacancy is made by removing Na⁺, against a uniform background charge, so no polaron goes with it.", "The potential's own figures and the size corrections come from structures that the learned potential PET-MAD relaxed and DFT didn't. The potential was trained on r²SCAN, and has no notion of charge.", "Each energy has its own size correction, for the strain between the defect and its periodic copies, which the potential finds in a cell of 288 atoms.", "The limiting hop is that of DFT's path, and needn't be the one that sets the potential's own barrier.", "An element's sites are numbered in the order in which the structure lists them.", "The search follows a limited number of forms and hops, and can miss a lower path.", "Fixed settings of the search for hops, unless a run says otherwise: BFGS relaxes the defect's forms to 0.015 eV/Å or for 150 steps, whichever comes first. Each hop is first relaxed halfway along, in up to 5 of the roomiest ways past the atoms in between. Only hops that may bear on a barrier, and a few more, get a band, by one of those ways. Another way gets one only if its middle lies below that band's top, so a lower way can be missed. A band starts with 5 to 9 images between its ends, and has springs of 1 eV/Å² and the improved tangent. FIRE moves it to 0.3 eV/Å or for 25 steps, and then, with its top image climbing and looser limits for the others, to 0.04 eV/Å or for 80 steps. A band that passes a resting place is split there. A top image that hasn't settled is then moved on its own, by BFGS. A hop is given up if its ends relax to other places, if over 0.12 eV/Å is left on its top image, or if an atom jumps over 2.2 Å between images. In a larger cell BFGS relaxes each form and saddle to 0.01 eV/Å or for 110 steps, with a saddle kept from moving along its unstable mode, or along its band if none is found. It counts as lost there if its fastest atom's distance to one of its 4 nearest neighbours changes by over 0.3 Å. Any band still running 120 minutes into the search is stopped, and so is any relaxation at 180 minutes.", "Fixed settings of the denser bands in PET-MAD: up to 12 hops that still have no saddle, and may decide the easiest path or the barrier that was asked for, get such bands from two starts, and keep the lower. Those have 7 to 35 images between their ends, whatever number the run has set, and springs of 5 eV/Å². FIRE moves them whole for up to 250 steps, and only then do their top images climb, by BFGS. They are given up 220 minutes into the search, and in this potential the search's other two limits on time are 180 minutes longer than usual.", "Fixed settings of DFT's correction of a hop: it takes up to 10 quasi-Newton steps, which start from the potential's force constants and move no atom over 0.2 Å. They end once the next is predicted to change the energy by under 0.02 eV, or 0.06 after the last that is allowed, and that change is added. A saddle whose first forces reach 0.15 eV/Å (rms) is also tested by a step off it, if any step is left.", "The remaining notes are on the crystal's structure and ground state.", "The gap in r²SCAN is typically 20 to 30% too narrow, by our tests."], "values": {"barrier_in_all_three_directions_eV": 0.57, "hops_calculated_in_DFT": [{"between": "Na1 and Na2", "length_Å": 3.39, "saddle_above_the_lowest_form_eV": 0.47}, {"between": "Na1 and Na2", "length_Å": 3.32, "saddle_above_the_lowest_form_eV": 0.56}, {"between": "Na1 and Na2", "length_Å": 3.41, "saddle_above_the_lowest_form_eV": 0.57}, {"between": "Na1 and Na1", "length_Å": 3.52, "saddle_above_the_lowest_form_eV": 0.6}, {"between": "Na1 and Na2", "length_Å": 3.43, "saddle_above_the_lowest_form_eV": 0.61}], "energy_above_the_lowest_form_eV": {"Na1": 0.0, "Na2": 0.01}, "neighbours_of_the_moving_ion": {"at_the_limiting_saddle": "3 O at 2.16 to 2.38 Å, 1 more O at 2.85 Å and 2 Se at 2.90 to 3.00 Å", "nearest_other_atom_there": "Na at 2.91 Å", "nearest_O_there_had_they_not_moved": "1.79 to 2.48 Å", "nearest_O_when_it_is_on_its_lattice_site": "6 at 2.34 to 2.62 Å"}, "size_correction_in_the_barrier_eV": -0.03, "by_the_learned_potential_alone": {"barrier_in_all_three_directions_eV": 0.54, "energies_along_the_limiting_hop_without_size_correction_eV": [0.0, 0.16, 0.44, 0.55, 0.44, 0.19, 0.03], "limiting_hop_bows_by_Å": 0.2}}, "structure": {"cell": {"a": 4.865, "b": 9.942, "c": 6.816, "beta": 91.17}, "sites": [["Na", "4e", 0.2395, 0.087, 0.1497], ["Na", "4e", 0.2576, 0.7468, 0.0884], ["Se", "4e", 0.2761, 0.0836, 0.6872], ["O", "4e", 0.2181, 0.21, 0.8526], ["O", "4e", 0.2531, 0.558, 0.3302], ["O", "4e", 0.3779, 0.5995, 0.837]], "relaxed_in": "r²SCAN", "starting_structure": "a measured one from the Crystallography Open Database"}, "ground_state": {"method": "r²SCAN", "program": "dft", "energy_above_hull_meV_per_atom": 0, "magnetic_order": "none"}, "notes_on_the_results": {"notes": ["As the potential relaxes it, without DFT, the vacancy is lowest at Na1. It is as low at Na2.", "For the lowest vacancy, the other form and 1 of the other saddles, DFT's energy is that of a structure which the potential relaxed and DFT didn't, since DFT's forces on it were already small. The path also needs 1 other kind of hop, with a lower saddle, which this calculation left to the potential.", "On the potential's vacancy and saddle, r²SCAN found forces of 0.11 eV/Å (rms). Relaxing the saddle in r²SCAN moved atoms by up to 0.07 Å. That took 1 step for the saddle.", "Of 12 candidate hops, the potential has a finished band for 8. With no correction for the cell's size, it has the limiting hop's top at 0.55 eV. The lowest hops that this calculation left to the potential are one from Na1 to Na2, of 3.39 Å, with its top at 0.43 eV; one from Na2 to Na2, of 3.41 Å along c, at 0.72 eV; one from Na1 to Na1, of 3.71 Å, at 0.96 eV. Those with no finished band include one from Na1 to Na2, of 4.47 Å, whose roughly relaxed middle lies at 2.18 eV.", "The easiest path, which crosses the crystal along c, takes 0.47 eV, by a calculation that rests partly on structures which only the potential relaxed.", "In the supercell the potential has 0.48 eV for the saddle that limits its own easiest path, and on the same structures, with no atom moved, a second potential, PET-OMat, has 0.53 eV."]}, "run_times": {"this_property": ["The learned potential PET-MAD, relaxations and nudged elastic bands for a vacancy's hops, then single points of the smaller cell in PET-OMat (47 atoms, at least 8 paths, minima and saddles relaxed again with 287 atoms): 2.8 min on 16 vCPUs (AMD EPYC).", "The learned potential PET-MAD, finite-difference Hessian to precondition DFT's steps, 7 runs (47 atoms): 23 to 28 s each on 4 vCPUs (Intel Xeon), summing to 3.0 min.", "r²SCAN single point, 11 runs (47 atoms, 1 k-point, charged cell): 11 to 40 s each on 4 vCPUs, summing to 3.5 min.", "Together these used 70 vCPU-minutes."]}}